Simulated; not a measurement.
{"formula": "Sr2P7Br", "space_group": "P2_1/m", "property": "relaxed structure and formation energy", "method": {"name": "r²SCAN", "program": "dft", "known_error": "On compounds other than oxides and halides in our tests, it missed measured formation enthalpies by 0.06 eV per atom and volumes by 1.6% on average. Its competing phases and elements may have used any of our builds. Put on one zero, their energies agreed within 0.13 meV per atom in nine of ten, but about one magnetic run in fifty ended in another state."}, "notes": ["A learned potential took the relaxation's first steps, and DFT finished it. No distortion of lower symmetry was looked for, except any that an order of spins or orbitals brings, so the crystal may be unstable against one.", "The hull is built from a list of measured and predicted phases of these elements, in the same method. Most of those were relaxed by a learned potential and then loosely by DFT, which in a few left the potential's cell as it was.", "A label such as Sr1 counts that element's sites, in the structure's order.", "The gap in r²SCAN is typically 20 to 30% too narrow, by our tests."], "values": {"formation_energy_eV_per_atom": -0.858, "energy_above_hull_meV_per_atom": 7, "cohesive_energy_eV_per_atom": 3.72, "band_gap_eV": 1.73, "gap_is_direct": false, "least_direct_gap_eV": 2.05, "density_g_per_cm3": 3.25, "volume_Å3_per_atom": 24.09, "magnetic_order": "none", "dimensions_of_bonding": 3, "is_polar": false, "nearest_neighbours_Å": {"P–P": 2.14, "Sr–Br": 3.12}, "neighbours": {"Sr1": "1 Br at 3.15 Å and 8 P at 3.21 to 3.50 Å [2 more P at 3.76 Å]", "Sr2": "4 Br (1 at 3.12, 2 at 3.54 and 1 at 3.83 Å) and 7 P at 3.24 to 3.31 Å", "P1 and P3": "3 P at 2.15 to 2.23 Å and 1 Sr at 3.25 to 3.31 Å", "P2 and P5": "2 P at 2.14 to 2.19 Å (98 to 100° apart) and 3 Sr at 3.21 to 3.50 Å", "P4": "3 P (1 at 2.14, 1 at 2.23 and 1 at 2.35 Å) and 2 Sr at 3.30 and 3.44 Å", "Br": "5 Sr (2 at 3.12 to 3.15 and 3 at 3.54 to 3.83 Å, the nearest two 101° apart)"}, "lowest_mixture_of_other_formulas": [{"formula": "SrP7", "space_group": "P2_1/c", "share_of_atoms": 0.5, "formation_energy_eV_per_atom": -0.425, "structure_is_by_analogy": true}, {"formula": "SrP3", "space_group": "C2/m", "share_of_atoms": 0.35, "formation_energy_eV_per_atom": -0.784, "structure_is_from": "the Materials Project"}, {"formula": "SrBr2", "space_group": "Pnma", "share_of_atoms": 0.15, "formation_energy_eV_per_atom": -2.42, "structure_is_from": "the Materials Project"}], "energy_above_that_mixture_meV_per_atom": -8}, "structure": {"cell": {"a": 6.215, "b": 6.776, "c": 11.486, "beta": 95.01}, "sites": [["Sr", "2e", 0.0771, 0.25, 0.3493], ["Sr", "2e", 0.2837, 0.25, 0.9532], ["P", "2e", 0.4828, 0.25, 0.5486], ["P", "2e", 0.8278, 0.25, 0.5879], ["P", "2e", 0.8312, 0.25, 0.7785], ["P", "4f", 0.3477, 0.0763, 0.6898], ["P", "4f", 0.3791, 0.5023, 0.1918], ["Br", "2e", 0.8692, 0.25, 0.0887]], "relaxed_in": "r²SCAN", "before_relaxation": {"source": "a guess, made by putting other elements into another crystal's structure, and relaxing or resizing it with learned potentials", "space_group": "P2_1/m", "cell": {"a": 6.182, "b": 6.792, "c": 11.554, "beta": 95.13}, "sites": [["Sr", "2e", 0.0744, 0.25, 0.3472], ["Sr", "2e", 0.2852, 0.25, 0.9544], ["P", "2e", 0.4815, 0.25, 0.551], ["P", "2e", 0.8294, 0.25, 0.5903], ["P", "2e", 0.831, 0.25, 0.7801], ["P", "4f", 0.3447, 0.074, 0.6896], ["P", "4f", 0.3811, 0.5026, 0.1906], ["Br", "2e", 0.8653, 0.25, 0.0875]]}}, "notes_on_the_results": {"notes": ["Through its 8 P and 1 Br, Sr1 shares a face with 1 Sr, edges with 4 Sr, and corners with 5 Sr. Through its 7 P and 4 Br, Sr2 shares faces with 3 Sr, edges with 4 Sr, and corners with 7 Sr.", "The formation energy is relative to fcc Sr (ferromagnetic in r²SCAN, unlike the real metal; the moments lower that metal by about 8 meV per Sr atom), black P (measured enthalpies usually start from red P or else from white P, which lies higher) and solid Br₂.", "The crystal lies 7 meV per atom above another structure of this formula, one from the Materials Project in space group P2_13. That structure has a formation energy of −0.865 eV per atom and 24.2 Å³ per atom, and is listed with 40 atoms in its primitive cell. On its own mesh of k-points, that structure's gap is 2.4 eV in r²SCAN. The Materials Project or the COD lists a sample in that space group.", "The relaxed crystal is itself among the listed phases, one built by analogy with a form of Ba₂P₇Br.", "No moments survive from a start with parallel spins.", "The band gap is indirect, from the zone-boundary point k = (0, 0, 0.5) to the zone-boundary point k = (0.5, 0.5, 0). The least direct gap lies at the zone-boundary point k = (0.5, 0, 0). Here k is in the reciprocal axes of the conventional cell."]}, "run_times": {"relaxation_and_ground_state": ["The learned potential PET-MAD, first guess at the structure, which DFT may not use (20 atoms): 10 s on 4 vCPUs (AMD EPYC).", "r²SCAN single point (20 atoms, 24 k-points, spin-polarised): 29 s on 4 vCPUs (Intel Xeon).", "r²SCAN single point (20 atoms, 90 k-points): 14 s on 16 vCPUs (Intel Xeon).", "r²SCAN relaxation (20 atoms, 24 k-points, 8 steps): 15 s on 16 vCPUs (Intel Xeon).", "r²SCAN single point with band energies, 2 runs (20 atoms, 24 k-points): 10 s (bands at 38 k-points) and 32 s (bands at 76 k-points) on 16 vCPUs (Intel Xeon).", "r²SCAN single point with band energies (20 atoms, 24 k-points, bands at 11 k-points): 24 s on 4 vCPUs (Intel Xeon).", "Together these used 23 vCPU-minutes."]}}